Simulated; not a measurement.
{"formula": "Li3CeTh2Te6", "space_group": "C2/m", "property": "Bader charges", "method": {"name": "r²SCAN+rVV10, with Bader's analysis of the density", "program": "our DFT code", "known_error": "In our tests on over 100 crystals, our DFT code's and VASP's mean charges of an element differed by 0.01 e in the median, and by about 0.3 e at most, in perchlorates, where our DFT code's match a calculation with all the electrons."}, "notes": ["A Bader charge is not an oxidation state: in a salt it's usually smaller, and in an alloy it also counts how the atoms share the space.", "Our own script averages the atoms' charges, and gives any maximum of the density on a bond between two like atoms of a non-metal or metalloid to those atoms.", "Electrons between the atoms, as in an electride, count as an atom's unless the density has a maximum there.", "The values leave out spin–orbit coupling.", "The remaining notes are on the crystal's structure and ground state.", "r²SCAN leaves the 4f electron of trivalent Ce at the Fermi level, which can make an insulator a metal. A partly filled 4f shell has several states in r²SCAN, and a calculation can end in one that is up to 0.1 eV per atom above the lowest.", "r²SCAN+rVV10 can give a metal moments that are too large, or that the real one lacks, and can choose the wrong order."], "caution": "The crystal's structure or ground state is in some doubt; see the notes after the results.", "structure": {"cell": {"a": 7.543, "b": 13.119, "c": 7.612, "beta": 109.41}, "sites": [["Li", "2a", 0, 0, 0], ["Li", "4g", 0, 0.3336, 0], ["Ce", "2d", 0, 0.5, 0.5], ["Th", "4h", 0, 0.166, 0.5], ["Te", "4i", 0.2524, 0, 0.77], ["Te", "8j", 0.2421, 0.1692, 0.2321]], "relaxed_in": "r²SCAN+rVV10", "starting_structure": "a calculated one from the Alexandria database"}, "values": {"mean_charges_e": {"Li": 0.9, "Ce": 1.55, "Th": 1.87, "Te": -1.34}, "mean_basin_volumes_Å3": {"Li": 4.2, "Ce": 23.1, "Th": 25.0, "Te": 44.9}}, "ground_state": {"method": "r²SCAN+rVV10", "program": "our DFT code", "energy_above_hull_meV_per_atom": 63, "magnetic_order": "antiferromagnetic", "kind_of_order_is_decided_in_this_method": false}, "notes_on_the_results": {"notes": ["The remaining notes are on the crystal's structure and ground state.", "The magnetic order is undecided, since the states that were compared may fill their orbitals differently."]}, "run_times": {"this_property": ["Our DFT code, r²SCAN+rVV10 single point with Bader charges (24 atoms, 144 k-points, spin-polarised): 4.1 min on 16 vCPUs (Intel Xeon)."]}}